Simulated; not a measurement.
{"series": "Added H atoms in amorphous InGaZnO₄ of low density (4.75 g/cm³)", "what_changes": "the site", "about": "These values are gathered from the members' own records, and the series may have further members that aren't given here. A pair of members is compared in the methods that have both. The methods disagree on it if two put it in opposite orders, each by more than any stated margin, and it's otherwise too close to tell if one is within that margin. Signs are counted likewise. A percentage is null where the mean size is within the margin. Agreement between methods doesn't show that they're right.", "quantities": [{"quantity": "the level (+1/−1) from the conduction edge, in eV", "methods_and_checks": ["Plane-wave PAW DFT, in periodic amorphous cells of about 72 metal atoms that a learned potential quenched and r²SCAN relaxed. r²SCAN found the structures, and the hybrids are single points there. DD-PBE0 has 1/ε∞ of exact exchange, and HISS is a double range-separated hybrid. \"HSE06, relaxed\" is no single point, but has each structure converged again in HSE06. At each charge DFT relaxed starting structures about the site, and for a full shell that stayed there a learned potential proposed more. The lowest form at the site was taken, which needn't be the lowest in the cell. Where hops were searched, it then settled, step by step, into any lower minimum that it reaches with its electrons kept, either over less than 0.2 eV or, if that minimum is no hop away, by a way no higher than its lowest hop. Values are for the settled form unless they say otherwise. H was searched throughout one sphere, of radius 3.5 Å about an O, so its forms lie at different places. At +1 it's a hydroxyl. At −1 it was searched as H⁻ on metal, and separately as a hydroxyl beside two electrons that metals trap within 4.2 Å of the H, and a level takes the lower of those in each method unless it says otherwise. That second search mostly began by drawing two metals together as the O between them made way. It had no learned potential, hops or settling, so how fast its form arises is unknown, and charge 0 wasn't started from it. A formation energy has the Fermi level at the conduction edge, counts O from ½O₂ and H from ½H₂ at rest, and has Kumagai and Oba's correction for a charge's images. A level (q/q′) is the Fermi level at which those charges tie. Levels are counted from the same method's conduction edge in the perfect cell, with its atoms at rest, so a negative one is in the gap and a positive one in the band. A site that has no such form, as one that traps nothing, has no value. From each method's conduction edge, 29 levels lay on average 0.57 eV higher in r²SCAN than in the RPA with G₀W₀'s edge, and 0.40 higher in HSE06 (19 and 14% of G₀W₀'s gap). DD-PBE0's and HISS's differed from the RPA's by 2 and 5% of it (root mean squares), though their gaps are 17% wider. In a larger sample r²SCAN's offset from the RPA was about 60% greater in Ga₂O₃ than in In-rich films, and HSE06's 35% (from seven and eight levels), so both probably understate a fall in levels with Ga. Shallow forms may ionise in a larger cell, and are commonest in films with little Ga. We found no measured thermodynamic level or formation energy of this defect in an amorphous film, so those and their trends with composition are unchecked. r²SCAN and HSE06 make H a shallow donor in crystalline ZnO, In₂O₃ and β-Ga₂O₃, as H or muonium is observed to be, while DD-PBE0 and HISS put its (+1/−1) level 0.3 eV under β-Ga₂O₃'s conduction edge. In dense amorphous InGaZnO₄ each method makes the lowest H⁺ stabler than the lowest H⁻ up to the conduction edge, in all eight cells, and in HSE06 no neutral atom was stable at any of 58 sites, as measured carriers and muons imply. A hydroxyl beside two trapped electrons, which was searched after that check, is stabler than the cell's lowest H⁺ at the edge in one of them in DD-PBE0 and HISS, and in none in r²SCAN or HSE06. With no bar set, H⁻'s filled level there (at the 50 or so sites where it stood out from the valence band) was on average 27% shallower in HSE06 than a measured state that grows with H but may be OH's, and 3 to 6% deeper in HISS and DD-PBE0. Five of hydrogen's harmonic wavenumbers in crystalline ZnO and In₂O₃ were 5.3% from measured ones in r²SCAN (root mean square, with the stretches' anharmonicity taken out), which just misses our bar of 5%. HSE06's gap of amorphous InGaZnO₄ is 21% under measured ones, and DD-PBE0's and HISS's are 8 to 9% over."], "members": [{"member": "cell 1, site 100"}, {"member": "cell 1, site 143"}, {"member": "cell 1, site 149", "note": "Its trapped form is shallow in r²SCAN.", "r²SCAN": 0.38}, {"member": "cell 1, site 164"}, {"member": "cell 2, site 107", "note": "Its trapped form is shallow in r²SCAN.", "r²SCAN": 0.64}, {"member": "cell 2, site 110", "note": "Its trapped form is shallow in r²SCAN.", "r²SCAN": 0.28}, {"member": "cell 2, site 127"}, {"member": "cell 2, site 135", "r²SCAN": 0.71}, {"member": "cell 3, site 119", "note": "Its trapped form is shallow in r²SCAN.", "r²SCAN": 0.66}, {"member": "cell 3, site 133", "note": "Its trapped form is shallow in r²SCAN.", "r²SCAN": 0.58}, {"member": "cell 3, site 135", "note": "Its trapped form is shallow in r²SCAN.", "r²SCAN": 0.7}, {"member": "cell 3, site 92", "r²SCAN": 0.33}, {"member": "cell 4, site 149", "r²SCAN": 0.49}, {"member": "cell 4, site 166"}, {"member": "cell 4, site 78", "r²SCAN": 0.52}, {"member": "cell 4, site 97", "r²SCAN": 0.77}, {"member": "cell 5, site 103", "note": "Its trapped form is shallow in r²SCAN.", "r²SCAN": 0.67}, {"member": "cell 5, site 116", "r²SCAN": 0.61}, {"member": "cell 5, site 150", "note": "Its defect led to a lower form of the cell.", "r²SCAN": 0.65}, {"member": "cell 5, site 161", "r²SCAN": 0.32}, {"member": "cell 6, site 102", "r²SCAN": 0.4}, {"member": "cell 6, site 152", "r²SCAN": 0.52}, {"member": "cell 6, site 164", "note": "Its trapped form is shallow in r²SCAN.", "r²SCAN": 0.67}, {"member": "cell 6, site 84", "r²SCAN": 0.68}, {"member": "cell 7, site 124", "r²SCAN": 0.08}, {"member": "cell 7, site 130", "note": "Its trapped form is shallow in r²SCAN.", "r²SCAN": 0.74}, {"member": "cell 7, site 148", "note": "Its trapped form is shallow in r²SCAN."}, {"member": "cell 7, site 149", "r²SCAN": 0.01}, {"member": "cell 8, site 114", "note": "Its trapped form is shallow in r²SCAN."}, {"member": "cell 8, site 141", "r²SCAN": 0.07}, {"member": "cell 8, site 152", "r²SCAN": 0.28}, {"member": "cell 8, site 99", "r²SCAN": 0.32}]}, {"quantity": "the level (+1/−1) from the conduction edge once each charge has made the most downhill of its lowest few hops, if any, in eV", "methods_and_checks": ["Plane-wave PAW DFT, in periodic amorphous cells of about 72 metal atoms that a learned potential quenched and r²SCAN relaxed. r²SCAN found the structures, and the hybrids are single points there. DD-PBE0 has 1/ε∞ of exact exchange, and HISS is a double range-separated hybrid. \"HSE06, relaxed\" is no single point, but has each structure converged again in HSE06. At each charge DFT relaxed starting structures about the site, and for a full shell that stayed there a learned potential proposed more. The lowest form at the site was taken, which needn't be the lowest in the cell. Where hops were searched, it then settled, step by step, into any lower minimum that it reaches with its electrons kept, either over less than 0.2 eV or, if that minimum is no hop away, by a way no higher than its lowest hop. Values are for the settled form unless they say otherwise. H was searched throughout one sphere, of radius 3.5 Å about an O, so its forms lie at different places. At +1 it's a hydroxyl. At −1 it was searched as H⁻ on metal, and separately as a hydroxyl beside two electrons that metals trap within 4.2 Å of the H, and a level takes the lower of those in each method unless it says otherwise. That second search mostly began by drawing two metals together as the O between them made way. It had no learned potential, hops or settling, so how fast its form arises is unknown, and charge 0 wasn't started from it. A formation energy has the Fermi level at the conduction edge, counts O from ½O₂ and H from ½H₂ at rest, and has Kumagai and Oba's correction for a charge's images. A level (q/q′) is the Fermi level at which those charges tie. Levels are counted from the same method's conduction edge in the perfect cell, with its atoms at rest, so a negative one is in the gap and a positive one in the band. A site that has no such form, as one that traps nothing, has no value. From each method's conduction edge, 29 levels lay on average 0.57 eV higher in r²SCAN than in the RPA with G₀W₀'s edge, and 0.40 higher in HSE06 (19 and 14% of G₀W₀'s gap). DD-PBE0's and HISS's differed from the RPA's by 2 and 5% of it (root mean squares), though their gaps are 17% wider. In a larger sample r²SCAN's offset from the RPA was about 60% greater in Ga₂O₃ than in In-rich films, and HSE06's 35% (from seven and eight levels), so both probably understate a fall in levels with Ga. Shallow forms may ionise in a larger cell, and are commonest in films with little Ga. We found no measured thermodynamic level or formation energy of this defect in an amorphous film, so those and their trends with composition are unchecked. r²SCAN and HSE06 make H a shallow donor in crystalline ZnO, In₂O₃ and β-Ga₂O₃, as H or muonium is observed to be, while DD-PBE0 and HISS put its (+1/−1) level 0.3 eV under β-Ga₂O₃'s conduction edge. In dense amorphous InGaZnO₄ each method makes the lowest H⁺ stabler than the lowest H⁻ up to the conduction edge, in all eight cells, and in HSE06 no neutral atom was stable at any of 58 sites, as measured carriers and muons imply. A hydroxyl beside two trapped electrons, which was searched after that check, is stabler than the cell's lowest H⁺ at the edge in one of them in DD-PBE0 and HISS, and in none in r²SCAN or HSE06. With no bar set, H⁻'s filled level there (at the 50 or so sites where it stood out from the valence band) was on average 27% shallower in HSE06 than a measured state that grows with H but may be OH's, and 3 to 6% deeper in HISS and DD-PBE0. Five of hydrogen's harmonic wavenumbers in crystalline ZnO and In₂O₃ were 5.3% from measured ones in r²SCAN (root mean square, with the stretches' anharmonicity taken out), which just misses our bar of 5%. HSE06's gap of amorphous InGaZnO₄ is 21% under measured ones, and DD-PBE0's and HISS's are 8 to 9% over."], "members": [{"member": "cell 1, site 100", "r²SCAN": 0.58}, {"member": "cell 1, site 143"}, {"member": "cell 1, site 149", "note": "Its trapped form is shallow in r²SCAN.", "r²SCAN": 0.38}, {"member": "cell 1, site 164"}, {"member": "cell 2, site 107", "note": "Its trapped form is shallow in r²SCAN.", "r²SCAN": 0.64}, {"member": "cell 2, site 110", "note": "Its trapped form is shallow in r²SCAN.", "r²SCAN": 0.28}, {"member": "cell 2, site 127", "r²SCAN": 0.58}, {"member": "cell 2, site 135", "r²SCAN": 0.66}, {"member": "cell 3, site 119", "note": "Its trapped form is shallow in r²SCAN.", "r²SCAN": 0.66}, {"member": "cell 3, site 133", "note": "Its trapped form is shallow in r²SCAN.", "r²SCAN": 0.58}, {"member": "cell 3, site 135", "note": "Its trapped form is shallow in r²SCAN.", "r²SCAN": 0.7}, {"member": "cell 3, site 92", "r²SCAN": 0.52}, {"member": "cell 4, site 149", "r²SCAN": 0.49}, {"member": "cell 4, site 166"}, {"member": "cell 4, site 78"}, {"member": "cell 4, site 97", "r²SCAN": 0.77}, {"member": "cell 5, site 103", "note": "Its trapped form is shallow in r²SCAN.", "r²SCAN": 0.74}, {"member": "cell 5, site 116", "r²SCAN": 0.61}, {"member": "cell 5, site 150", "note": "Its defect led to a lower form of the cell.", "r²SCAN": 0.65}, {"member": "cell 5, site 161", "r²SCAN": 0.32}, {"member": "cell 6, site 102", "r²SCAN": 0.4}, {"member": "cell 6, site 152", "r²SCAN": 0.52}, {"member": "cell 6, site 164", "note": "Its trapped form is shallow in r²SCAN.", "r²SCAN": 0.67}, {"member": "cell 6, site 84", "r²SCAN": 0.46}, {"member": "cell 7, site 124", "r²SCAN": 0.22}, {"member": "cell 7, site 130", "note": "Its trapped form is shallow in r²SCAN.", "r²SCAN": 0.74}, {"member": "cell 7, site 148", "note": "Its trapped form is shallow in r²SCAN."}, {"member": "cell 7, site 149", "r²SCAN": 0.01}, {"member": "cell 8, site 114", "note": "Its trapped form is shallow in r²SCAN."}, {"member": "cell 8, site 141", "r²SCAN": 0.07}, {"member": "cell 8, site 152", "r²SCAN": 0.28}, {"member": "cell 8, site 99", "r²SCAN": 0.32}]}, {"quantity": "the formation energy at charge +1, in eV"}, {"quantity": "the formation energy at charge −1, in eV"}, {"quantity": "the level (+1/−1) from the conduction edge with H⁻ alone at −1, in eV", "methods_and_checks": ["Plane-wave PAW DFT, in periodic amorphous cells of about 72 metal atoms that a learned potential quenched and r²SCAN relaxed. r²SCAN found the structures, and the hybrids are single points there. DD-PBE0 has 1/ε∞ of exact exchange, and HISS is a double range-separated hybrid. \"HSE06, relaxed\" is no single point, but has each structure converged again in HSE06. At each charge DFT relaxed starting structures about the site, and for a full shell that stayed there a learned potential proposed more. The lowest form at the site was taken, which needn't be the lowest in the cell. Where hops were searched, it then settled, step by step, into any lower minimum that it reaches with its electrons kept, either over less than 0.2 eV or, if that minimum is no hop away, by a way no higher than its lowest hop. Values are for the settled form unless they say otherwise. H was searched throughout one sphere, of radius 3.5 Å about an O, so its forms lie at different places. At +1 it's a hydroxyl. At −1 it was searched as H⁻ on metal, and separately as a hydroxyl beside two electrons that metals trap within 4.2 Å of the H, and a level takes the lower of those in each method unless it says otherwise. That second search mostly began by drawing two metals together as the O between them made way. It had no learned potential, hops or settling, so how fast its form arises is unknown, and charge 0 wasn't started from it. A formation energy has the Fermi level at the conduction edge, counts O from ½O₂ and H from ½H₂ at rest, and has Kumagai and Oba's correction for a charge's images. A level (q/q′) is the Fermi level at which those charges tie. Levels are counted from the same method's conduction edge in the perfect cell, with its atoms at rest, so a negative one is in the gap and a positive one in the band. A site that has no such form, as one that traps nothing, has no value. From each method's conduction edge, 29 levels lay on average 0.57 eV higher in r²SCAN than in the RPA with G₀W₀'s edge, and 0.40 higher in HSE06 (19 and 14% of G₀W₀'s gap). DD-PBE0's and HISS's differed from the RPA's by 2 and 5% of it (root mean squares), though their gaps are 17% wider. In a larger sample r²SCAN's offset from the RPA was about 60% greater in Ga₂O₃ than in In-rich films, and HSE06's 35% (from seven and eight levels), so both probably understate a fall in levels with Ga. Shallow forms may ionise in a larger cell, and are commonest in films with little Ga. We found no measured thermodynamic level or formation energy of this defect in an amorphous film, so those and their trends with composition are unchecked. r²SCAN and HSE06 make H a shallow donor in crystalline ZnO, In₂O₃ and β-Ga₂O₃, as H or muonium is observed to be, while DD-PBE0 and HISS put its (+1/−1) level 0.3 eV under β-Ga₂O₃'s conduction edge. In dense amorphous InGaZnO₄ each method makes the lowest H⁺ stabler than the lowest H⁻ up to the conduction edge, in all eight cells, and in HSE06 no neutral atom was stable at any of 58 sites, as measured carriers and muons imply. A hydroxyl beside two trapped electrons, which was searched after that check, is stabler than the cell's lowest H⁺ at the edge in one of them in DD-PBE0 and HISS, and in none in r²SCAN or HSE06. With no bar set, H⁻'s filled level there (at the 50 or so sites where it stood out from the valence band) was on average 27% shallower in HSE06 than a measured state that grows with H but may be OH's, and 3 to 6% deeper in HISS and DD-PBE0. Five of hydrogen's harmonic wavenumbers in crystalline ZnO and In₂O₃ were 5.3% from measured ones in r²SCAN (root mean square, with the stretches' anharmonicity taken out), which just misses our bar of 5%. HSE06's gap of amorphous InGaZnO₄ is 21% under measured ones, and DD-PBE0's and HISS's are 8 to 9% over."], "members": [{"member": "cell 1, site 100", "r²SCAN": 0.75}, {"member": "cell 1, site 143", "r²SCAN": 0.79}, {"member": "cell 1, site 149", "r²SCAN": 0.6}, {"member": "cell 1, site 164", "r²SCAN": 0.77}, {"member": "cell 2, site 107", "r²SCAN": 0.79}, {"member": "cell 2, site 110", "r²SCAN": 0.38}, {"member": "cell 2, site 127"}, {"member": "cell 2, site 135", "r²SCAN": 0.71}, {"member": "cell 3, site 119", "r²SCAN": 0.82}, {"member": "cell 3, site 133", "r²SCAN": 0.95}, {"member": "cell 3, site 135"}, {"member": "cell 3, site 92", "r²SCAN": 0.55}, {"member": "cell 4, site 149"}, {"member": "cell 4, site 166", "r²SCAN": 0.66}, {"member": "cell 4, site 78"}, {"member": "cell 4, site 97", "r²SCAN": 1.0}, {"member": "cell 5, site 103", "r²SCAN": 0.71}, {"member": "cell 5, site 116", "r²SCAN": 0.95}, {"member": "cell 5, site 150", "note": "Its defect led to a lower form of the cell.", "r²SCAN": 0.98}, {"member": "cell 5, site 161", "r²SCAN": 0.64}, {"member": "cell 6, site 102"}, {"member": "cell 6, site 152", "r²SCAN": 0.6}, {"member": "cell 6, site 164", "r²SCAN": 0.86}, {"member": "cell 6, site 84", "r²SCAN": 1.08}, {"member": "cell 7, site 124", "r²SCAN": 0.8}, {"member": "cell 7, site 130", "r²SCAN": 1.13}, {"member": "cell 7, site 148", "r²SCAN": 0.63}, {"member": "cell 7, site 149", "r²SCAN": 0.6}, {"member": "cell 8, site 114", "r²SCAN": 0.57}, {"member": "cell 8, site 141", "r²SCAN": 0.6}, {"member": "cell 8, site 152", "r²SCAN": 0.57}, {"member": "cell 8, site 99", "r²SCAN": 0.93}]}, {"quantity": "the formation energy at charge −1 with H⁻ alone, in eV"}, {"quantity": "the energy at charge −1 of the hydroxyl beside trapped electrons, over H⁻'s, in eV", "methods_and_checks": ["Plane-wave PAW DFT, in periodic amorphous cells of about 72 metal atoms that a learned potential quenched and r²SCAN relaxed. r²SCAN found the structures, and the hybrids are single points there. DD-PBE0 has 1/ε∞ of exact exchange, and HISS is a double range-separated hybrid. \"HSE06, relaxed\" is no single point, but has each structure converged again in HSE06. At each charge DFT relaxed starting structures about the site, and for a full shell that stayed there a learned potential proposed more. The lowest form at the site was taken, which needn't be the lowest in the cell. Where hops were searched, it then settled, step by step, into any lower minimum that it reaches with its electrons kept, either over less than 0.2 eV or, if that minimum is no hop away, by a way no higher than its lowest hop. Values are for the settled form unless they say otherwise. H was searched throughout one sphere, of radius 3.5 Å about an O, so its forms lie at different places. At +1 it's a hydroxyl. At −1 it was searched as H⁻ on metal, and separately as a hydroxyl beside two electrons that metals trap within 4.2 Å of the H, and a level takes the lower of those in each method unless it says otherwise. That second search mostly began by drawing two metals together as the O between them made way. It had no learned potential, hops or settling, so how fast its form arises is unknown, and charge 0 wasn't started from it. A formation energy has the Fermi level at the conduction edge, counts O from ½O₂ and H from ½H₂ at rest, and has Kumagai and Oba's correction for a charge's images. A level (q/q′) is the Fermi level at which those charges tie. Levels are counted from the same method's conduction edge in the perfect cell, with its atoms at rest, so a negative one is in the gap and a positive one in the band. A site that has no such form, as one that traps nothing, has no value. From each method's conduction edge, 29 levels lay on average 0.57 eV higher in r²SCAN than in the RPA with G₀W₀'s edge, and 0.40 higher in HSE06 (19 and 14% of G₀W₀'s gap). DD-PBE0's and HISS's differed from the RPA's by 2 and 5% of it (root mean squares), though their gaps are 17% wider. In a larger sample r²SCAN's offset from the RPA was about 60% greater in Ga₂O₃ than in In-rich films, and HSE06's 35% (from seven and eight levels), so both probably understate a fall in levels with Ga. Shallow forms may ionise in a larger cell, and are commonest in films with little Ga. We found no measured thermodynamic level or formation energy of this defect in an amorphous film, so those and their trends with composition are unchecked. r²SCAN and HSE06 make H a shallow donor in crystalline ZnO, In₂O₃ and β-Ga₂O₃, as H or muonium is observed to be, while DD-PBE0 and HISS put its (+1/−1) level 0.3 eV under β-Ga₂O₃'s conduction edge. In dense amorphous InGaZnO₄ each method makes the lowest H⁺ stabler than the lowest H⁻ up to the conduction edge, in all eight cells, and in HSE06 no neutral atom was stable at any of 58 sites, as measured carriers and muons imply. A hydroxyl beside two trapped electrons, which was searched after that check, is stabler than the cell's lowest H⁺ at the edge in one of them in DD-PBE0 and HISS, and in none in r²SCAN or HSE06. With no bar set, H⁻'s filled level there (at the 50 or so sites where it stood out from the valence band) was on average 27% shallower in HSE06 than a measured state that grows with H but may be OH's, and 3 to 6% deeper in HISS and DD-PBE0. Five of hydrogen's harmonic wavenumbers in crystalline ZnO and In₂O₃ were 5.3% from measured ones in r²SCAN (root mean square, with the stretches' anharmonicity taken out), which just misses our bar of 5%. HSE06's gap of amorphous InGaZnO₄ is 21% under measured ones, and DD-PBE0's and HISS's are 8 to 9% over."], "members": [{"member": "cell 1, site 100", "r²SCAN": -0.27}, {"member": "cell 1, site 143", "r²SCAN": -0.7}, {"member": "cell 1, site 149", "note": "Its trapped form is shallow in r²SCAN."}, {"member": "cell 1, site 164", "r²SCAN": -0.68}, {"member": "cell 2, site 107", "note": "Its trapped form is shallow in r²SCAN.", "r²SCAN": -0.3}, {"member": "cell 2, site 110", "note": "Its trapped form is shallow in r²SCAN.", "r²SCAN": -0.19}, {"member": "cell 2, site 127", "r²SCAN": 0.05}, {"member": "cell 2, site 135", "r²SCAN": 0.22}, {"member": "cell 3, site 119", "note": "Its trapped form is shallow in r²SCAN.", "r²SCAN": -0.32}, {"member": "cell 3, site 133", "note": "Its trapped form is shallow in r²SCAN.", "r²SCAN": -0.74}, {"member": "cell 3, site 135", "note": "Its trapped form is shallow in r²SCAN.", "r²SCAN": -0.06}, {"member": "cell 3, site 92", "r²SCAN": -0.45}, {"member": "cell 4, site 149", "r²SCAN": -0.46}, {"member": "cell 4, site 166", "r²SCAN": -0.5}, {"member": "cell 4, site 78", "r²SCAN": -0.64}, {"member": "cell 4, site 97", "r²SCAN": -0.47}, {"member": "cell 5, site 103", "note": "Its trapped form is shallow in r²SCAN.", "r²SCAN": -0.08}, {"member": "cell 5, site 116", "r²SCAN": -0.68}, {"member": "cell 5, site 150", "note": "Its defect led to a lower form of the cell.", "r²SCAN": -0.65}, {"member": "cell 5, site 161", "r²SCAN": -0.64}, {"member": "cell 6, site 102"}, {"member": "cell 6, site 152", "r²SCAN": -0.15}, {"member": "cell 6, site 164", "note": "Its trapped form is shallow in r²SCAN.", "r²SCAN": -0.36}, {"member": "cell 6, site 84", "r²SCAN": -0.81}, {"member": "cell 7, site 124", "r²SCAN": -1.44}, {"member": "cell 7, site 130", "note": "Its trapped form is shallow in r²SCAN.", "r²SCAN": -0.78}, {"member": "cell 7, site 148", "note": "Its trapped form is shallow in r²SCAN.", "r²SCAN": -0.17}, {"member": "cell 7, site 149", "r²SCAN": -1.2}, {"member": "cell 8, site 114", "note": "Its trapped form is shallow in r²SCAN.", "r²SCAN": -0.08}, {"member": "cell 8, site 141", "r²SCAN": -1.06}, {"member": "cell 8, site 152", "r²SCAN": -0.57}, {"member": "cell 8, site 99", "r²SCAN": -1.21}]}, {"quantity": "the barrier of the lowest hop found at charge +1 (the proton moves to another O), in eV", "methods_and_checks": ["Plane-wave PAW DFT, in periodic amorphous cells of about 72 metal atoms that a learned potential quenched and r²SCAN relaxed. r²SCAN found the structures, and the hybrids are single points there. DD-PBE0 has 1/ε∞ of exact exchange, and HISS is a double range-separated hybrid. \"HSE06, relaxed\" is no single point, but has each structure converged again in HSE06. At each charge DFT relaxed starting structures about the site, and for a full shell that stayed there a learned potential proposed more. The lowest form at the site was taken, which needn't be the lowest in the cell. Where hops were searched, it then settled, step by step, into any lower minimum that it reaches with its electrons kept, either over less than 0.2 eV or, if that minimum is no hop away, by a way no higher than its lowest hop. Values are for the settled form unless they say otherwise. H was searched throughout one sphere, of radius 3.5 Å about an O, so its forms lie at different places. At +1 it's a hydroxyl. At −1 it was searched as H⁻ on metal, and separately as a hydroxyl beside two electrons that metals trap within 4.2 Å of the H, and a level takes the lower of those in each method unless it says otherwise. That second search mostly began by drawing two metals together as the O between them made way. It had no learned potential, hops or settling, so how fast its form arises is unknown, and charge 0 wasn't started from it. A hop moves an O or H by over 1.5 Å to another site, or changes what an H is bonded to. It keeps any trapped electrons at every minimum and saddle on its way, and in r²SCAN has a barrier back of at least 0.15 eV. Its barrier is r²SCAN's highest saddle over the start, with no zero-point energy or correction for images. Where it has several, those within 0.1 eV of that one were tested too, and some lower ones, as where its prefactor is large. Its rate adds the waiting time over any of them that lengthens the wait by a quarter or more in some method. An untested one may still be the slowest. A rate is along that one way, and counts no time in any minimum but the start. A hop's end may fall further. A single hop may be undone, so these aren't the activation energies of diffusion. A hop is a site's lowest of its sort in r²SCAN, even where the defect would sooner ionise. A site has no value where none of that sort was converged, and may have none where its search suggests a lower one, so those that have one needn't be typical. Nor has it one in a method in which the hop is shallow, with a filled level at its start or a counted saddle over the conduction edge or within 0.3 eV of it. Against the RPA at the same structures, 36 barriers of defects with H were on average 12% lower in r²SCAN, and 7 to 8% in HSE06 and DD-PBE0, while HISS's scattered by 12%. For 24 of bare vacancies, the root mean square difference was 5% in HSE06 and DD-PBE0, 10% in r²SCAN and 14% in HISS. Converged again in cells eight times as large, in r²SCAN at the lower cutoff, 61 barriers moved by 0.10 eV (root mean square; 12% of their mean), and most where the defect rearranges the film widely. Nine more had saddles whose filled level lay over r²SCAN's conduction edge or within 0.3 eV of it, and at least four of those ionised. Even with their electrons kept at the defect, the nine fell by 25% on average (17% in HSE06 at those structures), and two by over 75%. We found no measurement of single hops in a film, or of H⁻'s, so only H⁺'s long-range diffusion was tested. For H⁺ in crystalline In₂O₃, HSE06's diffusivity at 450 °C was 6 times the measured one, within our bar of 30 times, but its activation energy was 44% (0.21 eV) too high, which misses our bar of 25%. In amorphous InGaZnO₄, HSE06's diffusivity (a geometric mean of eight cells) was off from four measured ones by a factor of 12 (from the logarithms' root mean square), within the bar of 30, being about 12 times too low at 100 °C and 19 times too high at 400. Its activation energy was 54% (0.44 eV) over the slope through those four, which misses the bar of 25%, and the other methods' were 46 to 68% over. The search was widened after the first comparison, in which HSE06 had a factor of 14 and 61%. The four are from one study, by way of a later paper's figure, of films rich in H whose ratio we took to be 1:1:1, and don't lie on one line: deuterium's slope up to 200 °C is 0.89 eV, and H's from 300 °C is 1.29. In crystalline ZnO, where we set no bar as measured slopes disagree, HSE06's diffusivity at 300 °C was about 85 times two measured ones, which traps may lower. Models of films' anneals and transistors' drift that were built on like calculations have missed their tests against measurements."], "members": [{"member": "cell 1, site 100", "note": "Its own metals are InZn2."}, {"member": "cell 1, site 149", "note": "Its own metals are In2.", "r²SCAN": 0.46}, {"member": "cell 1, site 164", "note": "Its own metals are GaZn.", "r²SCAN": 0.64}, {"member": "cell 2, site 107", "note": "Its own metals are InZn2.", "r²SCAN": 0.52}, {"member": "cell 2, site 110", "note": "Its own metals are In2Zn.", "r²SCAN": 0.41}, {"member": "cell 2, site 135", "note": "Its own metals are InZn2.", "r²SCAN": 0.68}, {"member": "cell 3, site 119", "note": "Its own metals are InZn2.", "r²SCAN": 0.97}, {"member": "cell 3, site 133", "note": "Its own metals are In2Zn.", "r²SCAN": 0.81}, {"member": "cell 3, site 135", "note": "Its own metals are InZn2.", "r²SCAN": 1.36}, {"member": "cell 3, site 92", "note": "Its own metals are In2.", "r²SCAN": 0.81}, {"member": "cell 4, site 149", "note": "Its own metals are InZn2.", "r²SCAN": 0.8}, {"member": "cell 4, site 166", "note": "Its own metals are InGa."}, {"member": "cell 4, site 78", "note": "Its own metals are InGaZn.", "r²SCAN": 0.35}, {"member": "cell 5, site 103", "note": "Its own metals are InGaZn.", "r²SCAN": 0.69}, {"member": "cell 5, site 116", "note": "Its own metals are In2Ga.", "r²SCAN": 0.61}, {"member": "cell 5, site 150", "note": "Its own metals are GaZn2. Its defect led to a lower form of the cell.", "r²SCAN": 1.1}, {"member": "cell 5, site 161", "note": "Its own metals are Ga2.", "r²SCAN": 0.8}, {"member": "cell 6, site 102", "note": "Its own metals are In2.", "r²SCAN": 1.09}, {"member": "cell 6, site 152", "note": "Its own metals are InGa.", "r²SCAN": 1.13}, {"member": "cell 6, site 84", "note": "Its own metals are In2Ga."}, {"member": "cell 7, site 124", "note": "Its own metals are InZn2.", "r²SCAN": 0.23}, {"member": "cell 7, site 130", "note": "Its own metals are GaZn.", "r²SCAN": 1.01}, {"member": "cell 7, site 148", "note": "Its own metals are InGa.", "r²SCAN": 0.88}, {"member": "cell 7, site 149", "note": "Its own metals are InGaZn.", "r²SCAN": 0.7}, {"member": "cell 8, site 114", "note": "Its own metals are In3.", "r²SCAN": 0.69}, {"member": "cell 8, site 141", "note": "Its own metals are In3.", "r²SCAN": 0.36}, {"member": "cell 8, site 152", "note": "Its own metals are GaZn.", "r²SCAN": 0.37}, {"member": "cell 8, site 99", "note": "Its own metals are In2Ga.", "r²SCAN": 0.57}]}, {"quantity": "the barrier of the lowest hop found at charge −1 (H moves among the metals), in eV", "methods_and_checks": ["Plane-wave PAW DFT, in periodic amorphous cells of about 72 metal atoms that a learned potential quenched and r²SCAN relaxed. r²SCAN found the structures, and the hybrids are single points there. DD-PBE0 has 1/ε∞ of exact exchange, and HISS is a double range-separated hybrid. \"HSE06, relaxed\" is no single point, but has each structure converged again in HSE06. At each charge DFT relaxed starting structures about the site, and for a full shell that stayed there a learned potential proposed more. The lowest form at the site was taken, which needn't be the lowest in the cell. Where hops were searched, it then settled, step by step, into any lower minimum that it reaches with its electrons kept, either over less than 0.2 eV or, if that minimum is no hop away, by a way no higher than its lowest hop. Values are for the settled form unless they say otherwise. H was searched throughout one sphere, of radius 3.5 Å about an O, so its forms lie at different places. At +1 it's a hydroxyl. At −1 it was searched as H⁻ on metal, and separately as a hydroxyl beside two electrons that metals trap within 4.2 Å of the H, and a level takes the lower of those in each method unless it says otherwise. That second search mostly began by drawing two metals together as the O between them made way. It had no learned potential, hops or settling, so how fast its form arises is unknown, and charge 0 wasn't started from it. A hop moves an O or H by over 1.5 Å to another site, or changes what an H is bonded to. It keeps any trapped electrons at every minimum and saddle on its way, and in r²SCAN has a barrier back of at least 0.15 eV. Its barrier is r²SCAN's highest saddle over the start, with no zero-point energy or correction for images. Where it has several, those within 0.1 eV of that one were tested too, and some lower ones, as where its prefactor is large. Its rate adds the waiting time over any of them that lengthens the wait by a quarter or more in some method. An untested one may still be the slowest. A rate is along that one way, and counts no time in any minimum but the start. A hop's end may fall further. A single hop may be undone, so these aren't the activation energies of diffusion. A hop is a site's lowest of its sort in r²SCAN, even where the defect would sooner ionise. A site has no value where none of that sort was converged, and may have none where its search suggests a lower one, so those that have one needn't be typical. Nor has it one in a method in which the hop is shallow, with a filled level at its start or a counted saddle over the conduction edge or within 0.3 eV of it. Against the RPA at the same structures, 36 barriers of defects with H were on average 12% lower in r²SCAN, and 7 to 8% in HSE06 and DD-PBE0, while HISS's scattered by 12%. For 24 of bare vacancies, the root mean square difference was 5% in HSE06 and DD-PBE0, 10% in r²SCAN and 14% in HISS. Converged again in cells eight times as large, in r²SCAN at the lower cutoff, 61 barriers moved by 0.10 eV (root mean square; 12% of their mean), and most where the defect rearranges the film widely. Nine more had saddles whose filled level lay over r²SCAN's conduction edge or within 0.3 eV of it, and at least four of those ionised. Even with their electrons kept at the defect, the nine fell by 25% on average (17% in HSE06 at those structures), and two by over 75%. We found no measurement of single hops in a film, or of H⁻'s, so only H⁺'s long-range diffusion was tested. For H⁺ in crystalline In₂O₃, HSE06's diffusivity at 450 °C was 6 times the measured one, within our bar of 30 times, but its activation energy was 44% (0.21 eV) too high, which misses our bar of 25%. In amorphous InGaZnO₄, HSE06's diffusivity (a geometric mean of eight cells) was off from four measured ones by a factor of 12 (from the logarithms' root mean square), within the bar of 30, being about 12 times too low at 100 °C and 19 times too high at 400. Its activation energy was 54% (0.44 eV) over the slope through those four, which misses the bar of 25%, and the other methods' were 46 to 68% over. The search was widened after the first comparison, in which HSE06 had a factor of 14 and 61%. The four are from one study, by way of a later paper's figure, of films rich in H whose ratio we took to be 1:1:1, and don't lie on one line: deuterium's slope up to 200 °C is 0.89 eV, and H's from 300 °C is 1.29. In crystalline ZnO, where we set no bar as measured slopes disagree, HSE06's diffusivity at 300 °C was about 85 times two measured ones, which traps may lower. Models of films' anneals and transistors' drift that were built on like calculations have missed their tests against measurements."], "members": [{"member": "cell 1, site 100", "note": "Its own metals are InZn2.", "r²SCAN": 0.56}, {"member": "cell 1, site 143", "note": "Its own metals are InGa.", "r²SCAN": 0.64}, {"member": "cell 1, site 149", "note": "Its own metals are In."}, {"member": "cell 1, site 164", "note": "Its own metals are Ga.", "r²SCAN": 0.91}, {"member": "cell 2, site 107", "note": "Its own metals are InZn."}, {"member": "cell 2, site 110", "note": "Its own metals are In2.", "r²SCAN": 0.98}, {"member": "cell 2, site 127", "note": "Its own metals are Ga.", "r²SCAN": 0.79}, {"member": "cell 2, site 135", "note": "Its own metals are Ga.", "r²SCAN": 0.47}, {"member": "cell 3, site 119", "note": "Its own metals are InZn.", "r²SCAN": 0.67}, {"member": "cell 3, site 133", "note": "Its own metals are In2Zn."}, {"member": "cell 3, site 135", "note": "Its own metals are In.", "r²SCAN": 1.34}, {"member": "cell 3, site 92", "note": "Its own metals are Zn2.", "r²SCAN": 0.46}, {"member": "cell 4, site 149", "note": "Its own metals are In.", "r²SCAN": 0.89}, {"member": "cell 4, site 78", "note": "Its own metals are GaZn.", "r²SCAN": 0.67}, {"member": "cell 4, site 97", "note": "Its own metals are In.", "r²SCAN": 1.09}, {"member": "cell 5, site 103", "note": "Its own metals are In2Ga.", "r²SCAN": 0.95}, {"member": "cell 5, site 116", "note": "Its own metals are Ga.", "r²SCAN": 0.77}, {"member": "cell 5, site 150", "note": "Its own metals are In2. Its defect led to a lower form of the cell.", "r²SCAN": 0.25}, {"member": "cell 5, site 161", "note": "Its own metals are In.", "r²SCAN": 0.51}, {"member": "cell 6, site 102", "note": "Its own metals are Ga.", "r²SCAN": 1.03}, {"member": "cell 6, site 152", "note": "Its own metals are Ga.", "r²SCAN": 1.15}, {"member": "cell 6, site 164", "note": "Its own metals are Ga. In r²SCAN it would probably ionise first.", "r²SCAN": 1.11}, {"member": "cell 6, site 84", "note": "Its own metals are Ga."}, {"member": "cell 7, site 124", "note": "Its own metals are In2Zn.", "r²SCAN": 0.3}, {"member": "cell 7, site 130", "note": "Its own metals are In. Its H ends on the same metals.", "r²SCAN": 0.22}, {"member": "cell 7, site 148", "note": "Its own metals are In.", "r²SCAN": 0.35}, {"member": "cell 7, site 149", "note": "Its own metals are GaZn.", "r²SCAN": 1.1}, {"member": "cell 8, site 114", "note": "Its own metals are InGa.", "r²SCAN": 0.93}, {"member": "cell 8, site 141", "note": "Its own metals are InZn.", "r²SCAN": 0.39}, {"member": "cell 8, site 152", "note": "Its own metals are GaZn.", "r²SCAN": 0.37}, {"member": "cell 8, site 99", "note": "Its own metals are Ga2."}]}, {"quantity": "the barrier of the lowest hop found at charge −1 (from H on metal to a hydroxyl), in eV", "methods_and_checks": ["Plane-wave PAW DFT, in periodic amorphous cells of about 72 metal atoms that a learned potential quenched and r²SCAN relaxed. r²SCAN found the structures, and the hybrids are single points there. DD-PBE0 has 1/ε∞ of exact exchange, and HISS is a double range-separated hybrid. \"HSE06, relaxed\" is no single point, but has each structure converged again in HSE06. At each charge DFT relaxed starting structures about the site, and for a full shell that stayed there a learned potential proposed more. The lowest form at the site was taken, which needn't be the lowest in the cell. Where hops were searched, it then settled, step by step, into any lower minimum that it reaches with its electrons kept, either over less than 0.2 eV or, if that minimum is no hop away, by a way no higher than its lowest hop. Values are for the settled form unless they say otherwise. H was searched throughout one sphere, of radius 3.5 Å about an O, so its forms lie at different places. At +1 it's a hydroxyl. At −1 it was searched as H⁻ on metal, and separately as a hydroxyl beside two electrons that metals trap within 4.2 Å of the H, and a level takes the lower of those in each method unless it says otherwise. That second search mostly began by drawing two metals together as the O between them made way. It had no learned potential, hops or settling, so how fast its form arises is unknown, and charge 0 wasn't started from it. A hop moves an O or H by over 1.5 Å to another site, or changes what an H is bonded to. It keeps any trapped electrons at every minimum and saddle on its way, and in r²SCAN has a barrier back of at least 0.15 eV. Its barrier is r²SCAN's highest saddle over the start, with no zero-point energy or correction for images. Where it has several, those within 0.1 eV of that one were tested too, and some lower ones, as where its prefactor is large. Its rate adds the waiting time over any of them that lengthens the wait by a quarter or more in some method. An untested one may still be the slowest. A rate is along that one way, and counts no time in any minimum but the start. A hop's end may fall further. A single hop may be undone, so these aren't the activation energies of diffusion. A hop is a site's lowest of its sort in r²SCAN, even where the defect would sooner ionise. A site has no value where none of that sort was converged, and may have none where its search suggests a lower one, so those that have one needn't be typical. Nor has it one in a method in which the hop is shallow, with a filled level at its start or a counted saddle over the conduction edge or within 0.3 eV of it. Against the RPA at the same structures, 36 barriers of defects with H were on average 12% lower in r²SCAN, and 7 to 8% in HSE06 and DD-PBE0, while HISS's scattered by 12%. For 24 of bare vacancies, the root mean square difference was 5% in HSE06 and DD-PBE0, 10% in r²SCAN and 14% in HISS. Converged again in cells eight times as large, in r²SCAN at the lower cutoff, 61 barriers moved by 0.10 eV (root mean square; 12% of their mean), and most where the defect rearranges the film widely. Nine more had saddles whose filled level lay over r²SCAN's conduction edge or within 0.3 eV of it, and at least four of those ionised. Even with their electrons kept at the defect, the nine fell by 25% on average (17% in HSE06 at those structures), and two by over 75%. We found no measurement of single hops in a film, or of H⁻'s, so only H⁺'s long-range diffusion was tested. For H⁺ in crystalline In₂O₃, HSE06's diffusivity at 450 °C was 6 times the measured one, within our bar of 30 times, but its activation energy was 44% (0.21 eV) too high, which misses our bar of 25%. In amorphous InGaZnO₄, HSE06's diffusivity (a geometric mean of eight cells) was off from four measured ones by a factor of 12 (from the logarithms' root mean square), within the bar of 30, being about 12 times too low at 100 °C and 19 times too high at 400. Its activation energy was 54% (0.44 eV) over the slope through those four, which misses the bar of 25%, and the other methods' were 46 to 68% over. The search was widened after the first comparison, in which HSE06 had a factor of 14 and 61%. The four are from one study, by way of a later paper's figure, of films rich in H whose ratio we took to be 1:1:1, and don't lie on one line: deuterium's slope up to 200 °C is 0.89 eV, and H's from 300 °C is 1.29. In crystalline ZnO, where we set no bar as measured slopes disagree, HSE06's diffusivity at 300 °C was about 85 times two measured ones, which traps may lower. Models of films' anneals and transistors' drift that were built on like calculations have missed their tests against measurements."], "members": [{"member": "cell 1, site 149", "note": "Its own metals are In.", "r²SCAN": 0.92}, {"member": "cell 2, site 107", "note": "Its own metals are InZn."}, {"member": "cell 2, site 110", "note": "Its own metals are In2.", "r²SCAN": 1.3}, {"member": "cell 2, site 127", "note": "Its own metals are Ga.", "r²SCAN": 1.78}, {"member": "cell 2, site 135", "note": "Its own metals are Ga."}, {"member": "cell 3, site 119", "note": "Its own metals are InZn.", "r²SCAN": 0.98}, {"member": "cell 3, site 135", "note": "Its own metals are In.", "r²SCAN": 1.1}, {"member": "cell 4, site 149", "note": "Its own metals are In.", "r²SCAN": 0.66}, {"member": "cell 4, site 97", "note": "Its own metals are In.", "r²SCAN": 1.08}, {"member": "cell 5, site 103", "note": "Its own metals are In2Ga.", "r²SCAN": 1.09}, {"member": "cell 5, site 161", "note": "Its own metals are In.", "r²SCAN": 0.52}, {"member": "cell 6, site 164", "note": "Its own metals are Ga. In r²SCAN it would probably ionise first.", "r²SCAN": 1.18}, {"member": "cell 7, site 130", "note": "Its own metals are In."}, {"member": "cell 7, site 148", "note": "Its own metals are In.", "r²SCAN": 1.08}, {"member": "cell 7, site 149", "note": "Its own metals are GaZn.", "r²SCAN": 1.33}, {"member": "cell 8, site 114", "note": "Its own metals are InGa."}, {"member": "cell 8, site 141", "note": "Its own metals are InZn.", "r²SCAN": 1.21}, {"member": "cell 8, site 152", "note": "Its own metals are GaZn.", "r²SCAN": 1.35}, {"member": "cell 8, site 99", "note": "Its own metals are Ga2."}], "agreement": {"margin": 0.05, "all methods": {"on_each_member's_sign": {"agree": 19, "disagree": 0}, "on_each_pair's_order": {"agree": 141, "disagree": 2, "too_close_to_tell": 28}}}}]}